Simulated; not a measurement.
{"series": "RuHF4*, on the clean faces of conductors", "what_changes": "the face", "about": "These values are gathered from the members' own records, and the series may have further members that aren't given here. A pair of members is compared in the methods that have both. The methods disagree on it if two put it in opposite orders, each by more than any stated margin, and it's otherwise too close to tell if one is within that margin. Signs are counted likewise. A percentage is null where the mean size is within the margin. Agreement between methods doesn't show that they're right.", "quantities": [{"quantity": "the energy of Ru(solid) + 4 HF(g) → RuHF4* + 1.5 H2(g), in eV", "methods_and_checks": ["Plane-wave PAW DFT. rev-vdW-DF2 made the structures and vibrations, from starts that learned potentials proposed, and r²SCAN+rVV10, optB88-vdW and RPBE are single points on those structures. optB88-vdW is close kin to rev-vdW-DF2, so their agreement shows little, and RPBE has no dispersion, so it binds large fragments too weakly. A star marks what is adsorbed. Each fragment is alone in its cell on a clean face, where a film that grows is crowded and rough. Energies are electronic, with no zero-point energy unless they say so. Against 9 binding energies of H, O and small molecules on Ru, Rh and Ir, derived from measurements, the mean absolute error was 0.33 eV (29% of the mean size) in rev-vdW-DF2, 0.49 (43%) in r²SCAN+rVV10, 0.33 (29%) in optB88-vdW and 0.29 (25%) in RPBE. In rev-vdW-DF2, all of them were too strong. RPBE's error is mostly that of NH₃ and two alkanes, which it binds too weakly or not at all. In rev-vdW-DF2, 7 differences between them of over 0.2 eV (0.61 on average) were 25% off, and 100% had the right sign. So rev-vdW-DF2 missed our pass mark (0.2 eV and 25%, with differences under 50% off and 85% right in sign). Trends between faces are barely tested. No measured case had a halogen, a precursor or a large ligand, or was on Mo or a compound. In all 26 whole reactions that were checked against tabulated enthalpies (of metal halides, carbonyls and RuO₄), all four methods put the way from the gaseous precursor to the film too far uphill, by a mean 1.6 to 1.9 eV a molecule (47% to 57% of the mean size). Their spread doesn't show this error, and how it's shared among the steps is unknown."], "members": [{"member": "Ru(0001)", "rev-vdW-DF2": -0.26, "r²SCAN+rVV10": -0.96, "optB88-vdW": -0.6, "RPBE": 0.91}, {"member": "RuAl(100)", "rev-vdW-DF2": -4.27, "r²SCAN+rVV10": -4.87, "optB88-vdW": -4.87, "RPBE": -3.48}, {"member": "RuAl(110)", "rev-vdW-DF2": -1.1, "r²SCAN+rVV10": -1.58, "optB88-vdW": -1.49, "RPBE": -0.02}], "agreement": {"margin": 0.05, "all methods but RPBE": {"on_each_member's_sign": {"agree": 3, "disagree": 0}, "on_each_pair's_order": {"agree": 3, "disagree": 0}}, "all methods": {"on_each_member's_sign": {"agree": 1, "disagree": 1, "too_close_to_tell": 1}, "on_each_pair's_order": {"agree": 3, "disagree": 0}}, "r²SCAN+rVV10 against rev-vdW-DF2": {"on_each_member's_sign": {"agree": 3, "disagree": 0}, "on_each_pair's_order": {"agree": 3, "disagree": 0}, "mean_difference": -0.593, "mean_absolute_difference_as_percent_of_the_mean_size": 31.6, "mean_absolute_difference_in_changes_between_members_as_percent_of_their_mean_size": 5.5}, "optB88-vdW against rev-vdW-DF2": {"on_each_member's_sign": {"agree": 3, "disagree": 0}, "on_each_pair's_order": {"agree": 3, "disagree": 0}, "mean_difference": -0.443, "mean_absolute_difference_as_percent_of_the_mean_size": 23.6, "mean_absolute_difference_in_changes_between_members_as_percent_of_their_mean_size": 6.5}, "RPBE against rev-vdW-DF2": {"on_each_member's_sign": {"agree": 1, "disagree": 1, "too_close_to_tell": 1}, "on_each_pair's_order": {"agree": 3, "disagree": 0}, "mean_difference": 1.01, "mean_absolute_difference_as_percent_of_the_mean_size": 54.0, "mean_absolute_difference_in_changes_between_members_as_percent_of_their_mean_size": 9.5}}}]}